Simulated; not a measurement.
{"material": "amorphous Lu₂O₃ on Ge", "family": "amorphous insulators on silicon, germanium and other cubic channels", "design": {"channel": "Ge", "host": "Lu", "guest": null, "share": 0.3, "nitrogen": 0}, "what": "one periodic stack of amorphous Lu₂O₃ and Ge(001), with two interfaces", "formula": "Lu48Ge88O88", "method": "A stack is periodic, with two abrupt interfaces on Ge(001), and has no native oxide, interlayer, hydrogen or fixed charge. The insulator has just enough extra anions to take the electrons of the faces' cut bonds. The insulator was melted and quenched between the faces by the learned potential PET-MAD, with every mass set to 25 u, under restraints that keep the channel whole, its back bonds free of anions, the anions apart and the film unpolarised. Then r²SCAN relaxed it for up to about eight steps at one k-point, with the channel's inner planes held, and lined up the two sides by the potentials at their atoms. The insulator's edges are medians over 6 cells of the glass alone, which PET-MAD quenched and r²SCAN relaxed. They are from PBE0 with 1/ε∞ of exact exchange, in one snapshot of PET-MAD's zero-point and 300 K vibrations. The channel's edges are HSE06's at r²SCAN's lattice, with the valence edge raised as spin–orbit coupling raises r²SCAN's. The code is our DFT code, but for the channel's lattice and spin–orbit shift and the glass's ε∞, which are VASP's.", "check_against_measurements": {"summary": "This method failed its check, against internal photoemission from one group on 12 channels and photoemission from seven groups on silicon. Between channels, a change in the insulator's conduction edge over the channel's valence edge was 0.68 eV off (root mean square), where 0.5 was allowed and predicting no change gives 0.70. A change of insulator was 0.69 eV off for electrons, against 0.64, and 0.87 for holes, against 0.92. Without silica, both were about twice as far off as predicting no change. Against internal photoemission, the conduction edges of insulators other than silica lay 0.5 eV too low on silicon, on average, and 0.5 eV too high on germanium. Barriers for holes were 0.7 eV too high on average, and Al₂O₃'s and HfO₂'s on silicon 0.9 to 2.3 eV too high. Nine of the alloy channels weren't compared, SiGe among them. The channel's gap, which the barrier for electrons subtracts, is unchecked, as are the density, the permittivity and the bonds.", "properties": {}}, "caveats": ["The potential feels no long-range field, and it sets where the ions near the interface end up, and so the interface's dipole. Melting eight pairs again in r²SCAN moved their mean barriers by up to 0.7 eV, and the standard errors leave that out.", "A stack has a gap if r²SCAN gives it over 0.3 eV at its one k-point. The others are averaged in, and the mean is unsound if they are the majority.", "By our own rule, a cell is partly crystallised if its cations' strongest Bragg peak is over half a perfect crystal's. Glassy ones have 0.15 to 0.4 of it, and some lie between.", "The hybrid's gaps of these glasses can miss those of real films by about 2 eV either way. Silica's is 9.9 eV against a measured 8.9 (Afanas'ev and Stesmans, 2000)."], "this_stack": {"electron_barrier_ev": 2.542, "hole_barrier_ev": 2.334, "r2scan_gap_at_one_k_point_ev": 0.904}, "mean_of_all_stacks": {"electron_barrier_ev": 2.589, "hole_barrier_ev": 2.287, "percent_with_a_gap": 80.0}, "partly_crystallised": false, "strongest_bragg_peak_of_the_cations": 0.443, "mean_atom_of_the_channel_faces": {"bonds_to_insulator_anions": 2.0, "bonds_to_insulator_cations": 0.0, "bonds_along_the_face": 0.0, "share_with_under_four_bonds": 0.0}, "largest_force_left_ev_angstrom": 0.131, "quench_ps": 14.1, "structure_from_learned_potential": {"lattice_angstrom": [[11.361, 0.0, 0.0], [0.0, 11.361, 0.0], [0.0, 0.0, 31.126]], "sites_fractional": [["Ge", 0.9836, 0.0165, 0.4534], ["Ge", 0.2837, 0.2573, 0.4597], ["Ge", 0.9793, 0.4934, 0.458], ["Ge", 0.2697, 0.7731, 0.4619], ["Ge", 0.495, 0.9806, 0.4632], ["Ge", 0.7688, 0.282, 0.4509], ["Ge", 0.4812, 0.4817, 0.4602], ["Ge", 0.7945, 0.7792, 0.4542], ["Ge", 0.1299, 0.3743, 0.4173], ["Ge", 0.3942, 0.1241, 0.4127], ["Ge", 0.132, 0.8891, 0.4145], ["Ge", 0.3733, 0.6268, 0.4154], ["Ge", 0.6212, 0.3865, 0.4103], ["Ge", 0.8684, 0.1361, 0.4049], ["Ge", 0.6319, 0.8751, 0.4145], ["Ge", 0.8844, 0.6303, 0.4077], ["Ge", 0.008, 0.2554, 0.3655], ["Ge", 0.2575, 0.0064, 0.3669], ["Ge", 0.0109, 0.7591, 0.3657], ["Ge", 0.2488, 0.5019, 0.3683], ["Ge", 0.5067, 0.2536, 0.3652], ["Ge", 0.746, 0.0004, 0.3646], ["Ge", 0.5025, 0.7487, 0.3683], ["Ge", 0.7507, 0.5062, 0.3651], ["Ge", 0.125, 0.125, 0.3194], ["Ge", 0.375, 0.375, 0.3194], ["Ge", 0.125, 0.625, 0.3194], ["Ge", 0.375, 0.875, 0.3194], ["Ge", 0.625, 0.125, 0.3194], ["Ge", 0.875, 0.375, 0.3194], ["Ge", 0.625, 0.625, 0.3194], ["Ge", 0.875, 0.875, 0.3194], ["Ge", 0.0, 0.0, 0.2737], ["Ge", 0.25, 0.25, 0.2737], ["Ge", 0.0, 0.5, 0.2737], ["Ge", 0.25, 0.75, 0.2737], ["Ge", 0.5, 0.0, 0.2737], ["Ge", 0.75, 0.25, 0.2737], ["Ge", 0.5, 0.5, 0.2737], ["Ge", 0.75, 0.75, 0.2737], ["Ge", 0.125, 0.375, 0.2281], ["Ge", 0.375, 0.125, 0.2281], ["Ge", 0.125, 0.875, 0.2281], ["Ge", 0.375, 0.625, 0.2281], ["Ge", 0.625, 0.375, 0.2281], ["Ge", 0.875, 0.125, 0.2281], ["Ge", 0.625, 0.875, 0.2281], ["Ge", 0.875, 0.625, 0.2281], ["Ge", 0.0, 0.25, 0.1825], ["Ge", 0.25, 0.0, 0.1825], ["Ge", 0.0, 0.75, 0.1825], ["Ge", 0.25, 0.5, 0.1825], ["Ge", 0.5, 0.25, 0.1825], ["Ge", 0.75, 0.0, 0.1825], ["Ge", 0.5, 0.75, 0.1825], ["Ge", 0.75, 0.5, 0.1825], ["Ge", 0.125, 0.125, 0.1369], ["Ge", 0.375, 0.375, 0.1369], ["Ge", 0.125, 0.625, 0.1369], ["Ge", 0.375, 0.875, 0.1369], ["Ge", 0.625, 0.125, 0.1369], ["Ge", 0.875, 0.375, 0.1369], ["Ge", 0.625, 0.625, 0.1369], ["Ge", 0.875, 0.875, 0.1369], ["Ge", 0.9941, 0.0041, 0.0859], ["Ge", 0.2459, 0.2521, 0.0908], ["Ge", 1.0, 0.4975, 0.0917], ["Ge", 0.2401, 0.7574, 0.0901], ["Ge", 0.5012, 0.9985, 0.0927], ["Ge", 0.754, 0.2458, 0.0896], ["Ge", 0.5018, 0.4988, 0.091], ["Ge", 0.7477, 0.7522, 0.0902], ["Ge", 0.1135, 0.3668, 0.0442], ["Ge", 0.3799, 0.1293, 0.0495], ["Ge", 0.1163, 0.8804, 0.0374], ["Ge", 0.3611, 0.616, 0.0505], ["Ge", 0.634, 0.377, 0.046], ["Ge", 0.8585, 0.1199, 0.0356], ["Ge", 0.618, 0.8743, 0.0446], ["Ge", 0.872, 0.6211, 0.0475], ["Ge", 0.9833, 0.2595, 0.9924], ["Ge", 0.2861, 0.9901, 0.0004], ["Ge", 0.9962, 0.7239, 0.9962], ["Ge", 0.2226, 0.5128, 0.0027], ["Ge", 0.5096, 0.2493, 0.0045], ["Ge", 0.6907, 0.0186, 0.9899], ["Ge", 0.476, 0.7466, 0.007], ["Ge", 0.7738, 0.4817, 0.9987], ["Lu", 0.2985, 0.6594, 0.577], ["Lu", 0.3334, 0.0708, 0.8183], ["Lu", 0.4281, 0.1952, 0.9102], ["O", 0.3119, 0.5085, 0.8537], ["Lu", 0.0018, 0.4674, 0.5678], ["O", 0.2307, 0.9758, 0.7742], ["O", 0.7407, 0.5646, 0.6717], ["O", 0.2582, 0.1799, 0.5096], ["O", 0.9814, 0.0929, 0.7502], ["O", 0.511, 0.6712, 0.9597], ["O", 0.0636, 0.4918, 0.8886], ["O", 0.6855, 0.7571, 0.5915], ["O", 0.8824, 0.3103, 0.5714], ["Lu", 0.1393, 0.0294, 0.9095], ["Lu", 0.3291, 0.3271, 0.5598], ["Lu", 0.4118, 0.6789, 0.8404], ["Lu", 0.9074, 0.854, 0.7249], ["O", 0.9603, 0.0669, 0.5862], ["O", 0.424, 0.1666, 0.583], ["O", 0.5028, 0.8194, 0.8774], ["Lu", 0.882, 0.4883, 0.9069], ["O", 0.0995, 0.831, 0.7314], ["Lu", 0.3226, 0.1576, 0.6514], ["O", 0.7297, 0.5389, 0.9483], ["Lu", 0.0702, 0.286, 0.8809], ["O", 0.8072, 0.2241, 0.7974], ["O", 0.2511, 0.9425, 0.8606], ["O", 0.9794, 0.1149, 0.4979], ["Lu", 0.0887, 0.9234, 0.6066], ["O", 0.9468, 0.3609, 0.7361], ["O", 0.5434, 0.9826, 0.6388], ["O", 0.2171, 0.0713, 0.5995], ["O", 0.5615, 0.5515, 0.4993], ["O", 0.2189, 0.7149, 0.5115], ["Lu", 0.5854, 0.009, 0.7068], ["Lu", 0.1326, 0.8395, 0.8045], ["Lu", 0.0981, 0.149, 0.5514], ["O", 0.0734, 0.3505, 0.8159], ["O", 0.4324, 0.6581, 0.6271], ["O", 0.4425, 0.3269, 0.9624], ["O", 0.1831, 0.5226, 0.6981], ["O", 0.5276, 0.0062, 0.5174], ["Lu", 0.4112, 0.4938, 0.9156], ["O", 0.712, 0.4568, 0.756], ["O", 0.9712, 0.5642, 0.7842], ["O", 0.7493, 0.7792, 0.8673], ["O", 0.8902, 0.3861, 0.9738], ["O", 0.0639, 0.707, 0.8488], ["Lu", 0.8446, 0.2062, 0.7288], ["O", 0.3909, 0.4975, 0.567], ["O", 0.5465, 0.5774, 0.8743], ["O", 0.7706, 0.9679, 0.6966], ["O", 0.4834, 0.014, 0.773], ["Lu", 0.6491, 0.6841, 0.9123], ["Lu", 0.7948, 0.3922, 0.626], ["O", 0.8912, 0.3288, 0.8757], ["O", 0.1513, 0.559, 0.6012], ["O", 0.5341, 0.8171, 0.7117], ["O", 0.7092, 0.2038, 0.4932], ["O", 0.5857, 0.1349, 0.973], ["O", 0.7887, 0.2215, 0.6605], ["O", 0.3052, 0.0532, 0.947], ["O", 0.4867, 0.4946, 0.7029], ["O", 0.0301, 0.1001, 0.8622], ["Lu", 0.4014, 0.8317, 0.6489], ["O", 0.0581, 0.2006, 0.9476], ["O", 0.7773, 0.7225, 0.5054], ["O", 0.7335, 0.0149, 0.8259], ["O", 0.1379, 0.9354, 0.5371], ["Lu", 0.6783, 0.6183, 0.5444], ["Lu", 0.5953, 0.9158, 0.5777], ["Lu", 0.8274, 0.1575, 0.5418], ["Lu", 0.1494, 0.4068, 0.6464], ["O", 0.3184, 0.9854, 0.6892], ["O", 0.3812, 0.3692, 0.4842], ["Lu", 0.5697, 0.3319, 0.7251], ["O", 0.5122, 0.6058, 0.7838], ["Lu", 0.1412, 0.3182, 0.7504], ["O", 0.249, 0.4825, 0.9491], ["O", 0.1518, 0.8565, 0.9323], ["O", 0.1384, 0.3269, 0.5712], ["O", 0.7159, 0.0683, 0.587], ["Lu", 0.3471, 0.3428, 0.8235], ["O", 0.8187, 0.5444, 0.5792], ["O", 0.9716, 0.7783, 0.5848], ["O", 0.2529, 0.4532, 0.7758], ["O", 0.3857, 0.8676, 0.9856], ["O", 0.2886, 0.7266, 0.7903], ["O", 0.9464, 0.6847, 0.9443], ["O", 0.7873, 0.5316, 0.8466], ["Lu", 0.3316, 0.0025, 0.5462], ["O", 0.1693, 0.2218, 0.6882], ["O", 0.3271, 0.3472, 0.6313], ["Lu", 0.6119, 0.4765, 0.8203], ["Lu", 0.1364, 0.0274, 0.716], ["O", 0.8734, 0.3849, 0.475], ["Lu", 0.1395, 0.7029, 0.6786], ["O", 0.3131, 0.6859, 0.9009], ["Lu", 0.6248, 0.6433, 0.7247], ["O", 0.6099, 0.37, 0.6127], ["Lu", 0.0311, 0.7742, 0.5221], ["O", 0.6594, 0.1671, 0.7376], ["Lu", 0.3677, 0.8692, 0.746], ["Lu", 0.9088, 0.0619, 0.8145], ["O", 0.0049, 0.9679, 0.6677], ["Lu", 0.3458, 0.8593, 0.9149], ["O", 0.9138, 0.8798, 0.4745], ["Lu", 0.8672, 0.7082, 0.8196], ["O", 0.5066, 0.0865, 0.8618], ["O", 0.9653, 0.4569, 0.6426], ["O", 0.3619, 0.896, 0.4786], ["O", 0.0115, 0.5695, 0.5067], ["O", 0.9459, 0.7022, 0.6824], ["Lu", 0.1286, 0.6675, 0.9155], ["O", 0.4963, 0.2001, 0.6786], ["O", 0.7002, 0.9409, 0.9419], ["Lu", 0.617, 0.1434, 0.8037], ["O", 0.79, 0.7073, 0.7523], ["Lu", 0.8391, 0.6839, 0.6244], ["Lu", 0.8867, 0.3922, 0.8076], ["Lu", 0.6462, 0.9386, 0.8762], ["Lu", 0.1313, 0.5374, 0.8238], ["Lu", 0.8861, 0.5429, 0.7196], ["O", 0.3148, 0.7325, 0.7027], ["O", 0.2163, 0.7949, 0.6255], ["O", 0.4128, 0.8595, 0.5774], ["Lu", 0.8467, 0.0529, 0.6404], ["O", 0.4796, 0.3482, 0.8758], ["O", 0.5203, 0.322, 0.7904], ["O", 0.2717, 0.2134, 0.7806], ["O", 0.2706, 0.2098, 0.8727], ["Lu", 0.4655, 0.4786, 0.6317], ["Lu", 0.5813, 0.1842, 0.6177], ["O", 0.1327, 0.6407, 0.991], ["O", 0.9429, 0.8761, 0.7963], ["Lu", 0.3415, 0.5752, 0.7373]]}, "structure_after_r2scan": {"lattice_angstrom": [[11.361, 0.0, 0.0], [0.0, 11.361, 0.0], [0.0, 0.0, 31.126]], "sites_fractional": [["Ge", 0.9754, 0.998, 0.4535], ["Ge", 0.2854, 0.2563, 0.4575], ["Ge", 0.9754, 0.4863, 0.4574], ["Ge", 0.2745, 0.7669, 0.4586], ["Ge", 0.4923, 0.9797, 0.4572], ["Ge", 0.7676, 0.2725, 0.449], ["Ge", 0.4879, 0.478, 0.4611], ["Ge", 0.7668, 0.7767, 0.463], ["Ge", 0.1294, 0.3735, 0.417], ["Ge", 0.3882, 0.1221, 0.4101], ["Ge", 0.1269, 0.8786, 0.4147], ["Ge", 0.3794, 0.6213, 0.4144], ["Ge", 0.6205, 0.3804, 0.41], ["Ge", 0.8697, 0.1278, 0.4048], ["Ge", 0.632, 0.8746, 0.412], ["Ge", 0.8683, 0.6286, 0.4139], ["Ge", 0.0073, 0.2524, 0.3655], ["Ge", 0.2514, 0.0016, 0.3662], ["Ge", 0.9997, 0.7523, 0.3674], ["Ge", 0.2495, 0.5001, 0.3675], ["Ge", 0.5039, 0.2511, 0.3639], ["Ge", 0.7464, 0.9994, 0.3629], ["Ge", 0.5026, 0.747, 0.3667], ["Ge", 0.7477, 0.5042, 0.3653], ["Ge", 0.125, 0.125, 0.3194], ["Ge", 0.375, 0.375, 0.3194], ["Ge", 0.125, 0.625, 0.3194], ["Ge", 0.375, 0.875, 0.3194], ["Ge", 0.625, 0.125, 0.3194], ["Ge", 0.875, 0.375, 0.3194], ["Ge", 0.625, 0.625, 0.3194], ["Ge", 0.875, 0.875, 0.3194], ["Ge", 0.0, 0.0, 0.2737], ["Ge", 0.25, 0.25, 0.2737], ["Ge", 0.0, 0.5, 0.2737], ["Ge", 0.25, 0.75, 0.2737], ["Ge", 0.5, 0.0, 0.2737], ["Ge", 0.75, 0.25, 0.2737], ["Ge", 0.5, 0.5, 0.2737], ["Ge", 0.75, 0.75, 0.2737], ["Ge", 0.125, 0.375, 0.2281], ["Ge", 0.375, 0.125, 0.2281], ["Ge", 0.125, 0.875, 0.2281], ["Ge", 0.375, 0.625, 0.2281], ["Ge", 0.625, 0.375, 0.2281], ["Ge", 0.875, 0.125, 0.2281], ["Ge", 0.625, 0.875, 0.2281], ["Ge", 0.875, 0.625, 0.2281], ["Ge", 0.0, 0.25, 0.1825], ["Ge", 0.25, 0.0, 0.1825], ["Ge", 0.0, 0.75, 0.1825], ["Ge", 0.25, 0.5, 0.1825], ["Ge", 0.5, 0.25, 0.1825], ["Ge", 0.75, 0.0, 0.1825], ["Ge", 0.5, 0.75, 0.1825], ["Ge", 0.75, 0.5, 0.1825], ["Ge", 0.125, 0.125, 0.1369], ["Ge", 0.375, 0.375, 0.1369], ["Ge", 0.125, 0.625, 0.1369], ["Ge", 0.375, 0.875, 0.1369], ["Ge", 0.625, 0.125, 0.1369], ["Ge", 0.875, 0.375, 0.1369], ["Ge", 0.625, 0.625, 0.1369], ["Ge", 0.875, 0.875, 0.1369], ["Ge", 0.9958, 0.0011, 0.0858], ["Ge", 0.2474, 0.2502, 0.0914], ["Ge", 0.0005, 0.4984, 0.0917], ["Ge", 0.2434, 0.7539, 0.0888], ["Ge", 0.5009, 0.0001, 0.0925], ["Ge", 0.7539, 0.2456, 0.0897], ["Ge", 0.5039, 0.497, 0.0916], ["Ge", 0.7509, 0.7514, 0.0906], ["Ge", 0.1187, 0.3691, 0.0454], ["Ge", 0.3772, 0.1275, 0.0481], ["Ge", 0.1173, 0.877, 0.0357], ["Ge", 0.3721, 0.6154, 0.0486], ["Ge", 0.6319, 0.3741, 0.0453], ["Ge", 0.8631, 0.1225, 0.0363], ["Ge", 0.6274, 0.8811, 0.0458], ["Ge", 0.874, 0.6213, 0.0462], ["Ge", 0.988, 0.2627, 0.9947], ["Ge", 0.2866, 0.9855, 0.9989], ["Ge", 0.0065, 0.7145, 0.9945], ["Ge", 0.2306, 0.5095, 0.0028], ["Ge", 0.5086, 0.2442, 0.0032], ["Ge", 0.701, 0.021, 0.9895], ["Ge", 0.4902, 0.7543, 0.0093], ["Ge", 0.7753, 0.4784, 0.999], ["Lu", 0.3081, 0.6447, 0.5708], ["Lu", 0.3575, 0.037, 0.8137], ["Lu", 0.4439, 0.1697, 0.9073], ["O", 0.3129, 0.4828, 0.8494], ["Lu", 0.0093, 0.4597, 0.5674], ["O", 0.2516, 0.9461, 0.7695], ["O", 0.7538, 0.543, 0.6715], ["O", 0.2628, 0.1748, 0.5064], ["O", 0.0147, 0.086, 0.7499], ["O", 0.5283, 0.7133, 0.957], ["O", 0.0639, 0.4706, 0.8869], ["O", 0.7112, 0.769, 0.5988], ["O", 0.891, 0.3083, 0.5687], ["Lu", 0.1714, 0.9999, 0.8993], ["Lu", 0.3345, 0.3098, 0.5581], ["Lu", 0.4179, 0.6615, 0.8374], ["Lu", 0.9249, 0.8302, 0.7213], ["O", 0.9697, 0.053, 0.5836], ["O", 0.4339, 0.151, 0.5805], ["O", 0.5192, 0.7988, 0.8732], ["Lu", 0.8829, 0.4697, 0.9052], ["O", 0.1196, 0.8073, 0.7257], ["Lu", 0.3345, 0.1382, 0.6487], ["O", 0.7295, 0.5284, 0.9481], ["Lu", 0.0619, 0.2603, 0.8809], ["O", 0.8224, 0.1945, 0.7932], ["O", 0.2765, 0.9037, 0.8551], ["O", 0.986, 0.1026, 0.4955], ["Lu", 0.1065, 0.9095, 0.604], ["O", 0.953, 0.3356, 0.7308], ["O", 0.5704, 0.9693, 0.6342], ["O", 0.2264, 0.061, 0.5957], ["O", 0.5687, 0.5416, 0.5015], ["O", 0.229, 0.7006, 0.5078], ["Lu", 0.6017, 0.9918, 0.7033], ["Lu", 0.1512, 0.8095, 0.7982], ["Lu", 0.1062, 0.1382, 0.5496], ["O", 0.0708, 0.321, 0.8149], ["O", 0.4895, 0.6427, 0.6086], ["O", 0.4446, 0.3117, 0.9584], ["O", 0.1889, 0.5047, 0.695], ["O", 0.5286, 0.01, 0.5103], ["Lu", 0.4056, 0.4658, 0.9098], ["O", 0.7197, 0.4331, 0.7568], ["O", 0.974, 0.5387, 0.7827], ["O", 0.7668, 0.7595, 0.8675], ["O", 0.8902, 0.383, 0.9753], ["O", 0.081, 0.6824, 0.8451], ["Lu", 0.8582, 0.1727, 0.7237], ["O", 0.3917, 0.4797, 0.5645], ["O", 0.5453, 0.5536, 0.8732], ["O", 0.7948, 0.9655, 0.6993], ["O", 0.5028, 0.9873, 0.7681], ["Lu", 0.6525, 0.6653, 0.9075], ["Lu", 0.7981, 0.3809, 0.6244], ["O", 0.8867, 0.3094, 0.8746], ["O", 0.1669, 0.5515, 0.6035], ["O", 0.5541, 0.797, 0.7054], ["O", 0.7124, 0.1931, 0.4917], ["O", 0.5886, 0.1292, 0.9741], ["O", 0.7975, 0.1984, 0.6543], ["O", 0.3177, 0.0359, 0.945], ["O", 0.4963, 0.477, 0.7002], ["O", 0.0329, 0.0753, 0.8642], ["Lu", 0.4377, 0.8109, 0.6409], ["O", 0.0602, 0.2096, 0.9497], ["O", 0.6945, 0.7662, 0.5129], ["O", 0.7511, 0.9891, 0.823], ["O", 0.1484, 0.9232, 0.5337], ["Lu", 0.6407, 0.6191, 0.5581], ["Lu", 0.6203, 0.9067, 0.5657], ["Lu", 0.8386, 0.1565, 0.5386], ["Lu", 0.1549, 0.3822, 0.6462], ["O", 0.3349, 0.9608, 0.6832], ["O", 0.3835, 0.3654, 0.482], ["Lu", 0.581, 0.3135, 0.7231], ["O", 0.5219, 0.5843, 0.7824], ["Lu", 0.1397, 0.2738, 0.7505], ["O", 0.2494, 0.476, 0.9491], ["O", 0.1751, 0.8336, 0.9297], ["O", 0.1427, 0.3186, 0.5697], ["O", 0.7254, 0.061, 0.5793], ["Lu", 0.3519, 0.3126, 0.8196], ["O", 0.8035, 0.5387, 0.5778], ["O", 0.9921, 0.7595, 0.5823], ["O", 0.2532, 0.4189, 0.7717], ["O", 0.3809, 0.8597, 0.9908], ["O", 0.3028, 0.697, 0.7827], ["O", 0.9605, 0.6671, 0.9433], ["O", 0.7888, 0.5141, 0.8452], ["Lu", 0.3458, 0.9924, 0.5426], ["O", 0.181, 0.1985, 0.6852], ["O", 0.3322, 0.3295, 0.6293], ["Lu", 0.6139, 0.453, 0.8191], ["Lu", 0.1537, 0.0014, 0.7123], ["O", 0.8764, 0.3708, 0.4727], ["Lu", 0.1587, 0.6767, 0.6683], ["O", 0.3294, 0.6586, 0.9004], ["Lu", 0.6391, 0.6216, 0.7235], ["O", 0.612, 0.3571, 0.6124], ["Lu", 0.0454, 0.7675, 0.5192], ["O", 0.671, 0.1505, 0.734], ["Lu", 0.3825, 0.8402, 0.7372], ["Lu", 0.9272, 0.038, 0.8115], ["O", 0.0161, 0.9478, 0.6642], ["Lu", 0.3719, 0.8266, 0.9185], ["O", 0.9027, 0.8644, 0.4787], ["Lu", 0.8783, 0.6874, 0.8166], ["O", 0.5279, 0.0643, 0.8588], ["O", 0.9719, 0.4495, 0.6386], ["O", 0.3628, 0.8917, 0.4742], ["O", 0.0109, 0.5628, 0.506], ["O", 0.9639, 0.6811, 0.6795], ["Lu", 0.1398, 0.6466, 0.9127], ["O", 0.5066, 0.1809, 0.6762], ["O", 0.7179, 0.9525, 0.9404], ["Lu", 0.6352, 0.1187, 0.8002], ["O", 0.8039, 0.6888, 0.7494], ["Lu", 0.8548, 0.6705, 0.6224], ["Lu", 0.8839, 0.3693, 0.8043], ["Lu", 0.6654, 0.9209, 0.875], ["Lu", 0.1332, 0.5057, 0.8212], ["Lu", 0.9063, 0.521, 0.7157], ["O", 0.3403, 0.6986, 0.6921], ["O", 0.2449, 0.7816, 0.6179], ["O", 0.4381, 0.8521, 0.5708], ["Lu", 0.8485, 0.0246, 0.6346], ["O", 0.4835, 0.3237, 0.8719], ["O", 0.5266, 0.2962, 0.7878], ["O", 0.2801, 0.1791, 0.7792], ["O", 0.2849, 0.169, 0.8696], ["Lu", 0.4695, 0.4623, 0.6303], ["Lu", 0.5925, 0.1668, 0.615], ["O", 0.1462, 0.6403, 0.9927], ["O", 0.9616, 0.8534, 0.7918], ["Lu", 0.3451, 0.5486, 0.7353]]}, "definitions": "The barrier for holes is the channel's valence edge less the insulator's, and that for electrons is the insulator's conduction edge less the channel's. By our own rule, the glass's valence edge passes over one filled level for every 20 anions, which in oxides usually puts it 0.2 to 0.7 eV under the highest, and with nitrogen can put it further. Its conduction edge passes over up to as many empty levels that are spread over fewer than ten atoms.", "run_times": ["r²SCAN and HSE06 on the channel's crystal in our DFT code (8 atoms): 44 s on 16 vCPUs (Intel Xeon).", "melt, quench and vibrations of the glass with PET-MAD, 6 runs (100 atoms): 776 to 1,995 s each on 4 vCPUs (AMD EPYC, Intel Xeon).", "r²SCAN relaxation of the glass in our DFT code, 6 runs (100 atoms): 135 to 831 s each on 16 vCPUs (AMD EPYC).", "levels of the glass in our DFT code, once with HSE06 and twice with dielectric-dependent PBE0, 6 runs (100 atoms): 531 to 915 s each on 16 vCPUs (AMD EPYC, Intel Xeon).", "melt and quench of the insulator on the channel with PET-MAD, 10 runs (224 atoms): 529 to 1,163 s each on 16 vCPUs (AMD EPYC, Intel Xeon).", "r²SCAN relaxation of the stack in our DFT code, 10 runs (224 atoms): 312 to 574 s each on 16 vCPUs (AMD EPYC, Intel Xeon)."]}